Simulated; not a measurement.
{"formula": "BaSr5O6", "space_group": "C2/m", "property": "effective masses", "method": {"name": "r²SCAN without spin–orbit coupling or phonons, as the bare bands' conductivity masses, averaged over each edge's carriers at 300 K", "program": "The DFT code and BoltzTraP2 26.3.1", "known_error": "In our tests against HSE06 with spin–orbit coupling, r²SCAN's mean masses were 8% off for the electrons of 12 semiconductors and 13% off for the holes of nine, which were mostly too light."}, "notes": ["A carrier's mass is the harmonic mean over directions.", "The distance to the next band is the least at one k-point, among the states within 0.1 eV of the edge.", "Coordinates of k are in the reciprocal axes of the conventional cell.", "The remaining notes are on the crystal's structure and ground state.", "The gap in r²SCAN is typically 20 to 30% too narrow, by our tests."], "structure": {"cell": {"a": 6.405, "b": 11.094, "c": 6.397, "beta": 109.49}, "sites": [["Ba", "2a", 0, 0, 0], ["Sr", "2d", 0, 0.5, 0.5], ["Sr", "4g", 0, 0.3335, 0], ["Sr", "4h", 0, 0.1683, 0.5], ["O", "4i", 0.2596, 0, 0.7437], ["O", "8j", 0.2427, 0.3275, 0.7459]], "relaxed_in": "r²SCAN", "starting_structure": "a calculated one from the Alexandria database"}, "values": {"electron_mass_mₑ": 0.53, "electron_masses_by_direction_mₑ": {"at 35° from the normal to the ab plane": 0.5, "along b": 0.51, "at 35° from a": 0.57}, "electron_density_of_states_mass_mₑ": 1.0, "effective_density_of_conduction_states_at_300_K_per_cm3": 2.7e+19, "conduction_bottom_at": "zone-boundary point k = (0, 1, 0)", "distance_to_the_next_conduction_band_eV": 0.84, "hole_mass_mₑ": 1.3, "hole_masses_by_direction_mₑ": {"at 35° from a": 0.48, "at 35° from the normal to the ab plane": 9.6, "along b": 27}, "hole_density_of_states_mass_mₑ": 5.9, "effective_density_of_valence_states_at_300_K_per_cm3": 3.6e+20, "valence_top_at": "zone-boundary point k = (0.5, 0.5, −0.5)", "distance_to_the_next_valence_band_eV": 0.0}, "ground_state": {"method": "r²SCAN", "program": "dft", "energy_above_hull_meV_per_atom": 16, "magnetic_order": "none"}, "notes_on_the_results": {"notes": ["The conduction band comes within 0.02 eV of its bottom at the zone-boundary point k = (0.5, 0.5, −0.5) too."]}, "run_times": {"this_property": ["r²SCAN single point with band energies, 5 runs (12 atoms, 36 k-points): from 5 s (bands at 88 k-points) to 13 s (bands at 320 k-points) on 16 vCPUs (AMD EPYC), summing to 49 s.", "BoltzTraP2, band interpolation and Boltzmann transport (12 atoms, 8 bands, 580 irreducible k-points): 16 s on 4 vCPUs (AMD EPYC).", "Together these used 14 vCPU-minutes."]}}